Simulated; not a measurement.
{"formula": "Sb2S3", "space_group": "C2/m", "property": "surface energy and band edges", "of": {"face": "(0 0 1)", "termination": "S, with Sb at 1.05 Å beneath it as cut"}, "method": {"name": "r²SCAN+rVV10 on a slab, with HSE06 for the band edges that are marked so", "program": "dft", "known_error": "In our tests on ten faces, ionisation energies were on average 0.4 eV off in HSE06 and 0.8 in r²SCAN, and up to 1.1 and 1.7 too low (MgO), and seven faces' affinities 0.3 and 0.4 eV off on average, and up to 0.9 and 1.2; the surface energy is untested."}, "notes": ["Layers, chains or molecules can stay where the learned potential left them, with forces under the limit, so the outer atoms' moves are unsure.", "The cut breaks only long contacts, 7.6 Sb–S (3.13 Å) per nm², for the two new faces together.", "The slab is bare and stoichiometric. A learned potential (PET-OMat) chose its cut and starting positions, from which r²SCAN+rVV10 relaxed it, with its middle held. A reconstruction may have been missed.", "The values leave out spin–orbit coupling.", "The remaining notes are on the crystal's structure and ground state.", "The gap in r²SCAN+rVV10 is typically 20 to 30% too narrow, by our tests."], "caution": "The crystal's structure or ground state is in some doubt; see the notes after the results.", "values": {"surface_energy_J_per_m2": 0.18, "ionisation_energy_eV": 5.9, "electron_affinity_eV": 4.67, "ionisation_energy_hse06_eV": 6.14, "electron_affinity_hse06_eV": 4.53, "gap_at_face_eV": 1.23, "tensile_surface_stress_averaged_over_directions_N_per_m": 0.1, "outer_atoms_move_out_from_slab_middle_A": {"S": 0.01}}, "structure": {"cell": {"a": 13.762, "b": 3.805, "c": 11.176, "beta": 80.95}, "sites": [["Sb", "4i", 0.1284, 0, 0.4894], ["Sb", "4i", 0.2847, 0, 0.8319], ["S", "4i", 0.1342, 0, 1.0729], ["S", "4i", 0.2925, 0, 0.3682], ["S", "4i", 0.4263, 0, 0.6556]], "relaxed_in": "r²SCAN+rVV10", "starting_structure": "a guess, made by putting other elements into a known structure and scaling its cell", "slab": {"atoms": 30, "thickness_A": 33.1, "surface_cell": {"a": 3.81, "b": 7.14, "gamma": 105.5}}}, "ground_state": {"method": "r²SCAN+rVV10", "program": "dft", "energy_above_hull_meV_per_atom": 50, "magnetic_order": "none"}, "notes_on_the_results": {"notes": ["The remaining notes are on the crystal's structure and ground state.", "The crystal's relaxation moved far from the starting structure.", "Started from a learned potential's guess instead, DFT relaxes the crystal into another form, with space group C2/m and 26.08 Å³ per atom, which is 12 meV per atom lower.", "The crystal lies 50 meV per atom above another structure of this formula, one from the Materials Project in space group Pnma."]}, "run_times": {"this_property": ["The learned potential PET-OMat, first guess at the structure, which DFT may not use (10 atoms): 11 s on 4 vCPUs (AMD EPYC).", "The learned potential PET-OMat, screening and relaxations of candidate slabs, 3 runs (at most 128 atoms): from 44 s (1 face) to 4.2 min (14 faces) on 16 vCPUs (AMD EPYC), summing to 5.8 min.", "r²SCAN+rVV10 relaxation in a fixed cell, 6 runs (cell with vacuum): from 17 s (20 atoms, 10 k-points, 8 steps) to 36 s (40 atoms, 10 k-points, 7 steps) on 16 vCPUs (AMD EPYC), summing to 2.6 min.", "r²SCAN+rVV10 single point, 6 runs: from 10 s (10 atoms, 54 k-points) to 20 s (20 atoms, 12 k-points, cell with vacuum) on 4 vCPUs (AMD EPYC), summing to 84 s.", "r²SCAN+rVV10 single point, 6 runs (cell with vacuum): from 7 s (20 atoms, 18 k-points) to 30 s (40 atoms, 12 k-points) on 16 vCPUs (AMD EPYC), summing to 90 s.", "r²SCAN+rVV10 single point with band energies, 3 runs (cell with vacuum): from 33 s (30 atoms, 12 k-points, bands at 21 k-points) to 44 s (40 atoms, 12 k-points, bands at 26 k-points) on 16 vCPUs (AMD EPYC), summing to 1.9 min.", "r²SCAN+rVV10 single point with band energies, 2 runs (10 atoms, bands at 1 k-point): 8 s (36 k-points) and 9 s (60 k-points) on 4 vCPUs (AMD EPYC).", "HSE06 single point with band energies (10 atoms, 60 k-points, bands at 3 k-points): 21 s on 16 vCPUs (AMD EPYC).", "HSE06 single point, 3 runs (cell with vacuum): from 16 s (20 atoms, 8 k-points) to 42 s (30 atoms, 4 k-points) on 16 vCPUs (AMD EPYC), summing to 95 s.", "Together these used 3.8 vCPU-hours.", "These runs were for 3 cuts of its faces together."]}}